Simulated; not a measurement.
{"formula": "SrCaF4", "space_group": "P4/mmm", "property": "lattice thermal conductivity", "of": {"temperature_K": 600}, "method": {"name": "the phonons' Boltzmann equation with three-phonon, four-phonon and isotope scattering, and wave-like tunnelling between branches, on forces from r²SCAN", "program": "The DFT code, phono3py 4.13 and FourPhonon 1.3, with our own scripts for the force constants", "known_error": "In our test of r²SCAN near 300 K on 7 crystals with such strongly damped phonons, it was typically a factor of 1.4 from the measured value, and mostly too low."}, "notes": ["Sr and Ca are ordered here on sites with like surroundings, over which a real sample may mix them at random. The conductivity is the ordered model's. Scattering by disorder is left out, so the disordered alloy's may be several times lower, above all where it mixes unlike masses.", "The conductivity is a mean over directions, for the perfect lattice as it is at 0 K, whether or not that survives to this temperature.", "The force constants were fitted to the forces in 108 randomly displaced supercells, with Born charges found by perturbation theory with r²SCAN.", "The strongest bonds set the cubic forces' share, which says little of a loosely held atom.", "The carriers' medians are weighted by the heat that each mode carries, and that of the free path needn't be the product of the other two. These medians follow whichever modes still carry the heat, so more scattering can raise them.", "Branches are counted from the lowest at each wavevector.", "The phonons' mesh has 2,025 wavevectors, and a listed mode's share of the heat is that of all its equivalent wavevectors together. The modes nearest Γ also stand for the longer waves that the mesh misses, so their shares, and those of the lowest frequencies, depend on the mesh. The four-phonon rates are sampled at random, so the lifetime and share of a mode that is scattered mostly that way can be far off.", "Tunnelling between branches is in the conductivity, and is left out of the shares of the heat and of the medians.", "Wavevectors q are in the reciprocal axes of the conventional cell.", "The remaining notes are on the crystal's structure and ground state.", "The gap of a halide in r²SCAN is typically 25 to 35% too narrow, by our tests."], "caution": "Some of these results are doubtful; see the notes after them.", "values": {"conductivity_W_per_m_K": 2.9, "conductivity_by_axis_W_per_m_K": {"a": 3.1, "b": 3.1, "c": 2.4}, "isotopically_pure_conductivity_W_per_m_K": 2.9, "conductivity_in_100_nm_grains_W_per_m_K": 2.4, "conductivity_by_axis_within_one_100_nm_grain_W_per_m_K": {"a": 2.6, "b": 2.6, "c": 2.1}, "frequency_below_which_heat_is_carried_in_100_nm_grains_cm-1": {"50%": 97, "90%": 260}, "percent_of_heat_by_the_lowest_three_branches_in_100_nm_grains": 67, "lattice_thermal_diffusivity_mm2_per_s": 1.1, "isochoric_heat_capacity_MJ_per_m3_K": 2.72, "heat_carriers": {"median_free_path_nm": 6.3, "median_speed_km_per_s": 3.0, "median_lifetime_ps": 1.9, "percent_of_heat_capacity_that_carries_half_the_heat": 1.4}, "frequency_below_which_heat_is_carried_cm-1": {"50%": 80, "90%": 247}, "percent_of_heat_by_frequency_cm-1": {"0 to 50": 34, "50 to 100": 27, "100 to 150": 14, "150 to 200": 8, "200 to 250": 7, "250 to 300": 7, "over 300": 2}, "percent_of_heat_by_branch": {"1": 15, "2": 35, "3": 23, "4": 4, "5": 4, "6": 3, "7 to 18": 17}, "modes_that_carry_the_most_heat": [{"branch": 2, "at": "q = (1/15, 0, 0)", "equivalent_wavevectors": 4, "frequency_cm-1": 20, "speed_km_per_s": 3.5, "lifetime_ps": 110, "percent_of_heat": 8.8}, {"branch": 3, "at": "q = (0, 0, 1/9)", "equivalent_wavevectors": 2, "frequency_cm-1": 41, "speed_km_per_s": 6.2, "lifetime_ps": 18, "percent_of_heat": 2.8}, {"branch": 2, "at": "q = (1/15, 1/15, 1/9)", "equivalent_wavevectors": 8, "frequency_cm-1": 37, "speed_km_per_s": 3.5, "lifetime_ps": 20, "percent_of_heat": 2.6}, {"branch": 3, "at": "q = (1/15, 0, 0)", "equivalent_wavevectors": 4, "frequency_cm-1": 32, "speed_km_per_s": 5.7, "lifetime_ps": 12, "percent_of_heat": 2.5}, {"branch": 2, "at": "q = (1/15, 0, 1/9)", "equivalent_wavevectors": 8, "frequency_cm-1": 30, "speed_km_per_s": 3.4, "lifetime_ps": 17, "percent_of_heat": 2.4}, {"branch": 3, "at": "q = (1/15, 0, 1/9)", "equivalent_wavevectors": 8, "frequency_cm-1": 49, "speed_km_per_s": 5.7, "lifetime_ps": 4.7, "percent_of_heat": 1.9}, {"branch": 3, "at": "q = (1/15, 1/15, 0)", "equivalent_wavevectors": 4, "frequency_cm-1": 48, "speed_km_per_s": 6.0, "lifetime_ps": 9.3, "percent_of_heat": 1.9}, {"branch": 2, "at": "q = (2/15, 1/15, 1/9)", "equivalent_wavevectors": 16, "frequency_cm-1": 47, "speed_km_per_s": 3.3, "lifetime_ps": 6.1, "percent_of_heat": 1.2}], "heat_capacity_weighted_anharmonic_linewidth_percent_of_frequency": 7.8, "cubic_forces_at_classical_thermal_displacements_percent_of_harmonic": 28, "four_phonon_percent_of_heat_carrying_phonons_scattering": 17, "tunnelling_percent_of_conductivity": 16}, "structure": {"cell": {"a": 3.964, "c": 5.647}, "sites": [["Sr", "1a", 0, 0, 0], ["Ca", "1d", 0.5, 0.5, 0.5], ["F", "4i", 0, 0.5, 0.2626]], "relaxed_in": "r²SCAN", "starting_structure": "a calculated one from the Open Quantum Materials Database"}, "ground_state": {"method": "r²SCAN", "program": "dft", "energy_above_hull_meV_per_atom": 16, "magnetic_order": "none"}, "notes_on_the_results": {"notes": ["The conductivity would be 21% higher without four-phonon scattering, and unchanged in the relaxation-time approximation.", "Our own correction for the longest sound waves, which phono3py's mesh samples poorly, gives 9% of the conductivity.", "The grains' walls are taken to scatter every phonon. The conductivity in grains includes 0.47 W/(m K) of tunnelling, which was calculated again with the walls' scattering added to the modes' widths. The values by axis within one grain include tunnelling.", "Tunnelling isn't calculated again for the mean values without four-phonon scattering and with one isotope of each element, but is held at 0.47 W/(m K).", "By the fitted force constants, the lowest optical mode at Γ is 154 cm⁻¹, moving the atoms mostly along c, with 100% of its kinetic energy on F; and the lowest mode of the waves that double the cell, at Z, is 71 cm⁻¹, moving the atoms mostly perpendicular to c, with 67% of its kinetic energy on Sr and 33% on F. A mode can be low because its atoms are heavy, so these shares needn't show which atom is held most loosely.", "At 600 K its phonons are strongly damped. Heat then also shifts their frequencies, which is left out, and can change the value by a third or more.", "A separate calculation of its harmonic spectrum, by frozen waves, found no imaginary mode at its own wavevectors."]}, "run_times": {"this_property": ["Drawing of randomly displaced supercells: 1 s on 4 vCPUs (AMD EPYC).", "r²SCAN single point, 112 runs: from 6 s (18 atoms, 9 k-points) to 18 s (30 atoms, 18 k-points) on 4 vCPUs (AMD EPYC), summing to 18 min.", "r²SCAN DFPT permittivity and Born charges with their ground state (6 atoms, 96 k-points, further k-points of its own for the field's response): 9 s on 4 vCPUs (AMD EPYC).", "phono3py and FourPhonon, phonon Boltzmann transport with three-phonon scattering and randomly sampled four-phonon processes, after a fit of force constants to given forces (6 atoms, 2,025 three-phonon q-points): 3.2 min on 16 vCPUs (Intel Xeon).", "Together these used 2.1 vCPU-hours."]}}